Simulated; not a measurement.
{"formula": "K2Be3SiAs4", "space_group": "C222", "property": "relaxed structure and formation energy", "method": {"name": "r²SCAN", "program": "dft", "known_error": "On compounds other than oxides and halides in our tests, it missed measured formation enthalpies by 0.06 eV per atom and volumes by 1.6% on average. Its competing phases and elements may have used any of our builds. Put on one zero, their energies agreed within 0.13 meV per atom in nine of ten, but about one magnetic run in fifty ended in another state."}, "notes": ["A learned potential took the relaxation's first steps, and DFT finished it. No distortion of lower symmetry was looked for, except any that an order of spins or orbitals brings, so the crystal may be unstable against one.", "The hull is built from a list of measured and predicted phases of these elements, in the same method. Most of those were relaxed by a learned potential and then loosely by DFT, which in a few left the potential's cell as it was.", "A label such as Be1 counts that element's sites, in the structure's order.", "Our list of phases has no other structure of this formula, so none was compared.", "The gap in r²SCAN is typically 20 to 30% too narrow, by our tests."], "structure": {"cell": {"a": 5.342, "b": 14.302, "c": 5.344}, "sites": [["K", "4k", 0.25, 0.25, 0.2538], ["Be", "2a", 0, 0, 0], ["Be", "2b", 0, 0.5, 0], ["Be", "2c", 0.5, 0, 0.5], ["Si", "2d", 0, 0, 0.5], ["As", "8l", 0.2484, 0.4027, 0.752]], "relaxed_in": "r²SCAN", "before_relaxation": {"source": "a calculated one, made by putting other elements into a structure from the Materials Project or the Crystallography Open Database and relaxing it with the learned potential PET-OMat", "space_group": "C222", "cell": {"a": 5.36, "b": 14.427, "c": 5.364}, "sites": [["K", "4k", 0.25, 0.25, 0.2562], ["Be", "2a", 0, 0, 0], ["Be", "2b", 0, 0.5, 0], ["Be", "2c", 0.5, 0, 0.5], ["Si", "2d", 0, 0, 0.5], ["As", "8l", 0.2468, 0.4018, 0.7537]]}}, "values": {"formation_energy_eV_per_atom": -0.452, "energy_above_hull_meV_per_atom": 2, "cohesive_energy_eV_per_atom": 3.38, "band_gap_eV": 1.23, "gap_is_direct": true, "least_direct_gap_eV": 1.23, "density_g_per_cm3": 3.52, "volume_Å3_per_atom": 20.41, "magnetic_order": "none", "dimensions_of_bonding": 3, "is_polar": false, "nearest_neighbours_Å": {"Be–As": 2.34, "Si–As": 2.36, "K–As": 3.44}, "neighbours": {"K": "8 As (4 at 3.44 and 4 at 3.46 Å) [KAs₈ cube]", "Be1": "4 As at 2.34 Å, 2 Be at 2.67 Å and 2 Si at 2.67 Å [BeAs₄ tetrahedron]", "Be2": "4 As at 2.34 Å [BeAs₄ tetrahedron]", "Be3": "4 As at 2.35 Å, 2 Si at 2.67 Å and 2 Be at 2.67 Å [BeAs₄ tetrahedron]", "Si": "4 As at 2.36 Å and 4 Be at 2.67 Å [SiAs₄ tetrahedron]", "As": "3 Be (2 at 2.34 and 1 at 2.35 Å), 1 Si at 2.36 Å and 4 K (2 at 3.44 and 2 at 3.46 Å)"}, "shortest_distances_of_other_pairs_Å": {"K–K": 3.75}, "lowest_mixture_of_other_formulas": [{"formula": "KBeAs", "space_group": "Pnma", "share_of_atoms": 0.6, "formation_energy_eV_per_atom": -0.559, "structure_is_from": "OQMD"}, {"formula": "BeSiAs2", "space_group": "I-42d", "share_of_atoms": 0.4, "formation_energy_eV_per_atom": -0.296, "structure_is_from": "the Materials Project"}], "energy_above_that_mixture_meV_per_atom": 2}, "notes_on_the_results": {"notes": ["Through their 4 As, Be1 and Be3 each share edges with 2 Be and 2 Si, and corners with 4 Be (Be–As–Be 107°). Through its 4 As, Be2 shares edges with 4 Be, and corners with 4 Si. Through its 4 As, Si shares edges with 4 Be, and corners with 4 Be. That count leaves out K.", "The formation energy is relative to bcc K, hcp Be, diamond Si and black As (not its usual form).", "No moments survive from a start with parallel spins.", "The band gap is direct, at Γ."]}, "run_times": {"relaxation_and_ground_state": ["r²SCAN single point, 2 runs (10 atoms): 16 s (75 k-points, spin-polarised) and 16 s (200 k-points) on 4 vCPUs (Intel Xeon).", "r²SCAN relaxation (10 atoms, 75 k-points, 5 steps): 15 s on 4 vCPUs (Intel Xeon).", "r²SCAN single point with band energies, 4 runs (10 atoms, 75 k-points): from 9 s (bands at 7 k-points) to 24 s (bands at 82 k-points) on 4 vCPUs (Intel Xeon), summing to 63 s.", "Together these used 7.3 vCPU-minutes."]}}